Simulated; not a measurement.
{"formula": "Na3Tl3CoO8", "space_group": "R-3m", "property": "magnetic ground state among collinear orders", "method": {"name": "r²SCAN", "program": "dft", "known_error": "On insulators without a U in our tests, it told rightly whether a magnet has a net moment or is an antiferromagnet in 124 of 135, missed measured ordered moments by 0.4 μB on average, and gave an order to 9 of 22 that really have none. Its competing phases and elements may have used any of our builds. Put on one zero, their energies agreed within 0.13 meV per atom in nine of ten, but about one magnetic run in fifty ended in another state."}, "notes": ["The moments are spins alone, and a site's is that within a sphere whose radius is about 0.4 of its atom's shortest bond.", "A label such as O1 counts that element's sites, in the structure's order.", "The values with spin–orbit coupling rest on a further run, with no atom moved and the spins started along c. All the others leave it out."], "caution": "Some of these results are doubtful; see the notes after them.", "structure": {"cell": {"a": 6.53, "c": 16.323}, "sites": [["Na", "9d", 0.5, 0, 0.5], ["Tl", "9e", 0.5, 0, 0], ["Co", "3a", 0, 0, 0], ["O", "6c", 0, 0, 0.2566], ["O", "18h", 0.1403, 0.8597, 0.065]], "relaxed_in": "r²SCAN", "starting_structure": "a calculated one from the Alexandria database"}, "values": {"magnetic_order": "ferromagnetic", "kind_of_order_is_decided_in_this_method": false, "net_moment_μB_per_formula_unit": 1.0, "magnetisation_T": 0.058, "site_moments_μB": {"Co": 0.91, "O1": 0.03}, "with_spin_orbit": {"sizes_of_spin_moments_μB": {"Co": 0.91}, "net_spin_moment_μB_per_formula_unit": 1.0}, "without_it_on_the_same_k_points": {"sizes_of_spin_moments_μB": {"Co": 0.91}, "net_spin_moment_μB_per_formula_unit": 1.0}, "list_of_orders": [{"order": "spins opposed in none of the Co–Co pairs at 6.53 Å and all at 6.62 Å", "energy_meV_per_magnetic_atom": -0.3}, {"order": "parallel spins", "energy_meV_per_magnetic_atom": 0}, {"order": "spins opposed in 2/3 of the Co–Co pairs at 6.53 Å and 2/3 at 6.62 Å", "energy_meV_per_magnetic_atom": 0.9}, {"order": "spins opposed in 2/3 of the Co–Co pairs at 6.53 Å and 1/3 at 6.62 Å", "energy_meV_per_magnetic_atom": 1.0}]}, "ground_state": {"method": "r²SCAN", "program": "dft", "energy_above_hull_meV_per_atom": 56}, "notes_on_the_results": {"notes": ["By their coarse meshes of k-points, the list's energies can be several meV off.", "The magnetic order is undecided, since the lowest states are too close to rank with confidence. One of them has opposed spins and no net moment, and the values are for another.", "No state is clearly lower than this one, of those found from nine collinear starts. The list's distances and energies, per Co, are from rougher runs with fewer k-points, on the structure relaxed from parallel spins. With the full k-points, and relaxed only where that promised a gain, the best other state lies 0.3 meV per Co lower. That is so slight that parallel spins are shown by convention. In the rougher runs, an opposed order at +1.0 meV per Co has a gap in r²SCAN that is 0.22 eV wider than parallel spins'. The list leaves out the state without moments, which lies at +431.", "Without a U, the gap in r²SCAN of a compound with moments on an open d shell can be several times too narrow."]}}